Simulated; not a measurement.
{"material": "amorphous Sb₂₂As₂₀S₃₂Se₂₆", "nominal_atomic_percent": {"As": 20.0, "S": 32.0, "Sb": 22.0, "Se": 26.0}, "how_its_cells_were_made": "A learned potential (a NEP) cooled 6 melts of about 100 atoms (starting temperature 1200 K) at 0.7 K/ps, under 0.3 GPa, and another, PET-MAD, annealed them. VASP, in r²SCAN+rVV10 without spin, then relaxed each glass's atoms and volume at 0 K. The melts were cooled under a load, which was chosen to bring six trial glasses near their measured densities. So fast a quench leaves more disorder than a real glass has, and the composition may really crystallise or unmix.", "cell": "Number 2 of 6. One cell's values scatter about the glass's.", "atoms_in_the_cell": {"As": 20, "S": 32, "Sb": 22, "Se": 26}, "structure": {"method": "A learned potential's quench, last relaxed in r²SCAN+rVV10 by our DFT code.", "cubic_cell_side_angstrom": 14.058, "positions_angstrom": {"As": [[1.97, 13.48, 0.11], [12.81, 0.77, 1.26], [2.76, 6.4, 8.38], [0.38, 13.81, 4.52], [6.68, 8.84, 11.7], [2.52, 12.0, 2.04], [1.27, 6.23, 0.43], [12.79, 2.66, 5.27], [4.14, 7.82, 6.86], [10.59, 12.98, 6.77], [9.11, 4.3, 4.35], [8.59, 0.36, 6.18], [6.61, 4.69, 1.65], [5.14, 1.18, 0.64], [0.17, 3.01, 8.73], [13.85, 8.29, 8.33], [8.44, 13.58, 9.65], [12.14, 4.1, 1.91], [3.68, 12.56, 9.27], [4.14, 0.68, 10.92]], "S": [[10.64, 0.47, 0.75], [0.55, 3.37, 4.12], [6.23, 10.28, 13.29], [2.18, 1.8, 11.16], [2.34, 11.31, 12.31], [10.4, 3.81, 10.0], [5.13, 3.7, 3.07], [7.01, 11.39, 5.11], [12.41, 0.04, 3.38], [9.51, 11.91, 8.48], [9.39, 7.32, 9.86], [4.91, 13.88, 12.83], [7.76, 5.16, 12.29], [10.47, 8.0, 4.69], [11.99, 9.62, 1.81], [11.31, 4.94, 3.88], [9.74, 1.99, 7.23], [13.64, 0.86, 6.4], [4.53, 3.17, 13.73], [9.77, 13.76, 11.46], [7.11, 12.05, 10.68], [5.06, 8.81, 3.66], [0.77, 4.19, 13.65], [9.24, 0.89, 4.09], [2.27, 6.7, 3.47], [7.83, 5.9, 3.27], [0.3, 11.72, 5.21], [6.3, 3.01, 6.53], [4.0, 10.04, 7.11], [10.0, 10.65, 13.11], [5.77, 2.03, 10.22], [0.46, 4.79, 10.13]], "Sb": [[5.65, 6.39, 12.46], [7.55, 13.74, 2.81], [11.52, 6.06, 9.84], [4.7, 12.06, 4.47], [8.1, 12.25, 12.9], [0.56, 5.81, 5.06], [9.26, 7.19, 12.31], [3.01, 3.6, 1.61], [3.07, 9.25, 13.48], [12.36, 9.79, 5.04], [8.17, 3.77, 8.02], [4.47, 6.55, 4.52], [10.4, 7.73, 2.31], [10.13, 11.16, 1.47], [2.39, 4.24, 11.66], [6.23, 10.14, 8.24], [7.36, 8.98, 4.52], [10.16, 2.2, 13.05], [13.94, 10.97, 12.02], [4.5, 2.7, 8.11], [13.94, 12.21, 8.33], [11.97, 1.89, 9.87]], "Se": [[13.74, 12.63, 0.5], [5.49, 13.0, 7.88], [1.12, 8.38, 6.37], [1.19, 7.58, 12.46], [11.87, 9.43, 7.63], [4.9, 11.76, 1.83], [9.25, 5.54, 6.42], [4.53, 5.03, 9.36], [4.8, 9.13, 10.23], [1.67, 9.79, 1.52], [13.25, 6.37, 1.74], [5.47, 6.75, 1.0], [12.8, 4.23, 7.2], [2.14, 1.11, 2.01], [11.76, 6.4, 12.37], [13.59, 13.17, 10.79], [10.1, 4.25, 0.77], [10.23, 11.33, 5.07], [5.54, 0.45, 4.25], [7.49, 1.55, 0.89], [2.09, 13.58, 7.87], [6.48, 7.55, 7.21], [2.45, 4.8, 6.62], [12.65, 2.27, 12.33], [8.22, 9.35, 1.9], [1.01, 10.11, 9.51]]}}, "density": {"method": "The volume that VASP's r²SCAN+rVV10 gave after the learned potential's quench.", "known_error": "It was about 4% under the measured density in 32 chalcogenide glasses and films.", "g_per_cm3": 4.34}, "thermal_conductivity": {"method": "Calculated by the harmonic theory of Allen and Feldman, in r²SCAN+rVV10 without spin, by our plane-wave PAW DFT code. That relaxed the cell's atoms again at its volume, to 0.003 eV/Å, and found its force constants by perturbation theory, at 300 eV and Γ. They were interpolated to 4×4×4 wavevectors, with the long-ranged forces of the Born charges. A mode's diffusivity sums its couplings to the others by the heat flux, and we gave that sum's delta function a Gaussian's standard deviation of 0.43 meV, which is four spacings of the lower half of the modes. The modes have Bose–Einstein statistics, and the structure is frozen at every temperature. Anharmonicity, the long free paths of sound waves, any electrons' heat and a film's interfaces are left out.", "known_error": "It usually reads low, and it failed its check on changes. For about 35 chalcogenide glasses and films at room temperature, it gave a median of about 0.75 of the measured value, and 0.6 to 1.15 for eight in ten. Most bulk selenides read about 0.7, as did Ge₂Sb₂Te₅, the best-measured film, while one laboratory's films and two Te-rich glasses mostly read high. It followed the changes among bulk Ge–Ga–Se glasses, but among like tellurides it did worse than assuming none. Other temperatures are unchecked, and many such glasses soften or crystallise below 600 K.", "at_300_k_w_per_m_k": 0.187, "along_x_y_and_z_at_300_k_w_per_m_k": [0.176, 0.183, 0.204], "by_temperature_w_per_m_k": {"100 K": 0.164, "150 K": 0.177, "200 K": 0.183, "250 K": 0.186, "300 K": 0.187, "400 K": 0.189, "500 K": 0.19, "600 K": 0.191}}, "dielectric_response": {"method": "Perturbation theory in r²SCAN+rVV10 by our DFT code, on one shifted k-point, with the ions' part from the harmonic modes at Γ. One soft mode can dominate that part in a cell.", "known_error": "These weren't checked against measurements, and defect levels in a quenched cell's gap can inflate them. In 99 chalcogenide cells the electronic constant was a median 6% above that of a method in VASP, and the static one 9%.", "electronic_dielectric_constant": 9.55, "static_dielectric_constant": 22.5, "mean_born_charges_e": {"As": 2.03, "S": -2.03, "Sb": 3.18, "Se": -1.76}}, "run_times": ["r²SCAN+rVV10 relaxation, perturbation theory with a field and Allen–Feldman sums in our DFT code (100 atoms): 846 s on 16 vCPUs (AMD EPYC)."]}